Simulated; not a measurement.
{"formula": "Tl2Ag3(PO4)3", "space_group": "C2/c", "property": "electric field gradients and quadrupole couplings", "method": {"name": "r²SCAN", "program": "dft", "known_error": "In our tests on 74 crystals, 83 quadrupole couplings of various elements lay typically 10% from the measured ones, and within 25% four times in five, though small ones can be far off."}, "notes": ["The gradients are for atoms at rest. Vzz is the tensor's principal value of largest size. A coupling is the size of eQVzz/h, for the isotope's tabulated quadrupole moment Q (Stone, IAEA, INDC(NDS)-0833, 2021). A site's number counts its element's sites in the structure's order.", "Spin–orbit coupling is left out, which can move the gradients at and beside Tl. In our tests it moved some heavy elements' by next to nothing, and Bi's in Bi₂Se₃ by over half.", "We haven't compared a gradient at Tl with measurement, so the known error doesn't cover it.", "The remaining notes are on the crystal's structure and ground state.", "r²SCAN puts Cu's and Ag's filled d levels too high, so such a compound's gap is typically 0.8 to 1.5 eV too narrow, and can close."], "caution": "Some of these results are doubtful; see the notes after them.", "values": {"sites": {"Tl": {"Vzz_1e21_V_per_m2": -14.5, "asymmetry": 0.22}, "Ag1": {"Vzz_1e21_V_per_m2": 7.31, "asymmetry": 0.8}, "Ag2": {"Vzz_1e21_V_per_m2": 2.11, "asymmetry": 0.42}, "Ag3": {"Vzz_1e21_V_per_m2": 6.93, "asymmetry": 0.38}, "P1": {"Vzz_1e21_V_per_m2": 1.24, "asymmetry": 0.79}, "P2": {"Vzz_1e21_V_per_m2": -2.15, "asymmetry": 0.37}, "O1": {"Vzz_1e21_V_per_m2": 9.49, "asymmetry": 0.33, "Vzz_axis": "towards a neighbouring P", "isotope": "17O", "quadrupole_coupling_size_MHz": 5.87, "highest_NQR_line_MHz": 1.73}, "O2": {"Vzz_1e21_V_per_m2": 10.5, "asymmetry": 0.75, "Vzz_axis": "at 15° to its shortest bond (to P)", "isotope": "17O", "quadrupole_coupling_size_MHz": 6.53, "highest_NQR_line_MHz": 1.8}, "O3": {"Vzz_1e21_V_per_m2": 8.32, "asymmetry": 0.04, "Vzz_axis": "towards a neighbouring P", "isotope": "17O", "quadrupole_coupling_size_MHz": 5.15, "highest_NQR_line_MHz": 1.54}, "O4": {"Vzz_1e21_V_per_m2": 9.01, "asymmetry": 0.9, "Vzz_axis": "at 19° to its shortest bond (to P)", "isotope": "17O", "quadrupole_coupling_size_MHz": 5.58, "highest_NQR_line_MHz": 1.5}, "O5": {"Vzz_1e21_V_per_m2": 8.25, "asymmetry": 0.8, "Vzz_axis": "at 14° to its shortest bond (to P)", "isotope": "17O", "quadrupole_coupling_size_MHz": 5.11, "highest_NQR_line_MHz": 1.4}, "O6": {"Vzz_1e21_V_per_m2": 9.61, "asymmetry": 0.93, "Vzz_axis": "towards a neighbouring P", "isotope": "17O", "quadrupole_coupling_size_MHz": 5.95, "highest_NQR_line_MHz": 1.59}}}, "structure": {"cell": {"a": 12.88, "b": 13.044, "c": 6.727, "beta": 114.53}, "sites": [["Tl", "8f", 0.2291, 0.3463, 0.1616], ["Ag", "4a", 0, 0, 0], ["Ag", "4e", 0, 0.2097, 0.25], ["Ag", "4e", 0, 0.5089, 0.25], ["P", "4e", 0, 0.7746, 0.25], ["P", "8f", 0.2327, 0.398, 0.6327], ["O", "8f", 0.0504, 0.2934, 0.9551], ["O", "8f", 0.0864, 0.1508, 0.719], ["O", "8f", 0.1492, 0.071, 0.3432], ["O", "8f", 0.1673, 0.3361, 0.4201], ["O", "8f", 0.1586, 0.4948, 0.624], ["O", "8f", 0.2637, 0.17, 0.1749]], "relaxed_in": "r²SCAN", "starting_structure": "a measured one from the Crystallography Open Database"}, "ground_state": {"method": "r²SCAN", "program": "dft", "energy_above_hull_meV_per_atom": 1, "magnetic_order": "none"}, "notes_on_the_results": {"notes": ["By Löwdin's projections, O1's p orbital along the axis of Vzz holds 1.53 electrons, and the two across it 1.78 each on average; O2's p orbital along the axis of Vzz holds 1.51 electrons, and the two across it 1.78 each on average; O6's p orbital along the axis of Vzz holds 1.53 electrons, and the two across it 1.77 each on average. These counts move charge from anions to cations, so they compare only between sites with like neighbours, and to about 0.03 electron. In our tests such counts followed large changes of a gradient, but not always those of about 10%.", "Where the asymmetry is near 1, Vzz's sign and axis say little."]}, "run_times": {"this_property": ["r²SCAN single point with electric field gradients (40 atoms, 90 k-points): 20 s on 16 vCPUs (AMD EPYC).", "r²SCAN single point (40 atoms, 90 k-points): 32 s on 16 vCPUs (AMD EPYC).", "Together these used 14 vCPU-minutes."]}}